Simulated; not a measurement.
{"formula": "Sr2InWO6", "space_group": "P2_1/c", "property": "magnetic ground state among collinear orders", "method": {"name": "r²SCAN+U (U = 3 eV on W)", "program": "dft", "known_error": "On oxides and halides with a U in our tests, it told rightly whether a magnet has a net moment or is an antiferromagnet in 158 of 184, missed measured ordered moments by 0.3 μB on average, and gave an order to 10 of 11 that really have none. Its competing phases and elements may have used one too. Put on one zero, their energies agreed within 0.13 meV per atom in nine of ten, but about one magnetic run in fifty ended in another state."}, "notes": ["The moments are spins alone, and a site's is that within a sphere whose radius is about 0.4 of its atom's shortest bond. That holds only a third to three quarters of a 4d or 5d ion's spin.", "A label such as O1 counts that element's sites, in the structure's order.", "The values with spin–orbit coupling rest on a further run, with no atom moved and the spins started along c. All the others leave it out.", "The gap in r²SCAN+U may be too narrow, but a U on Mo or W can also open a gap in a crystal that is really a metal.", "The magnetic orders were compared without spin–orbit coupling, which is strong on W, and can change which is lowest.", "A U can give moments to a compound with one d electron that really has none, as it does the metal SrVO₃, and VO₂, whose ions really pair."], "caution": "Some of these results are doubtful; see the notes after them.", "structure": {"cell": {"a": 5.706, "b": 5.747, "c": 9.895, "beta": 124.67}, "sites": [["Sr", "4e", 0.2558, 0.0315, 0.7513], ["In", "2a", 0, 0, 0], ["W", "2d", 0.5, 0, 0.5], ["O", "4e", 0.1877, 0.0202, 0.2584], ["O", "4e", 0.2662, 0.6993, 0.0323], ["O", "4e", 0.3346, 0.2215, 0.0412]], "relaxed_in": "r²SCAN+U (U = 3 eV on W)", "starting_structure": "a calculated one from the Alexandria database"}, "values": {"magnetic_order": "ferromagnetic", "kind_of_order_is_decided_in_this_method": true, "net_moment_μB_per_formula_unit": 1.0, "magnetisation_T": 0.087, "site_moments_μB": {"W": 0.44, "O1": 0.03}, "with_spin_orbit": {"sizes_of_spin_moments_μB": {"W": 0.42}, "net_spin_moment_μB_per_formula_unit": 0.97}, "without_it_on_the_same_k_points": {"sizes_of_spin_moments_μB": {"W": 0.43}, "net_spin_moment_μB_per_formula_unit": 1.0}, "list_of_orders": [{"order": "parallel spins", "energy_meV_per_magnetic_atom": 0}, {"order": "spins opposed in all of the W–W pairs at 5.71 Å, none at 5.72 Å and 2/3 at 5.76 Å", "energy_meV_per_magnetic_atom": 0.6}, {"order": "spins opposed in all of the W–W pairs at 5.71 Å, half at 5.72 Å and 1/3 at 5.76 Å", "energy_meV_per_magnetic_atom": 0.8}, {"order": "spins opposed in none of the W–W pairs at 5.71 Å, half at 5.72 Å and 1/3 at 5.76 Å", "energy_meV_per_magnetic_atom": 0.8}]}, "ground_state": {"method": "r²SCAN+U", "program": "dft", "energy_above_hull_meV_per_atom": 34}, "notes_on_the_results": {"notes": ["By their coarse meshes of k-points, the list's energies can be several meV off.", "This is the lowest state found from ten collinear starts. The list's distances and energies, per W, are from rougher runs with fewer k-points, on the structure relaxed from parallel spins. With the full k-points, and relaxed only where that promised a gain, the best other state lies 0.6 meV per W higher. The list leaves out further states, from +1.1 up.", "The electrons with a U may settle in several states, and this is the lowest that a search found in this cell."]}}